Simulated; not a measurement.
{"formula": "Cu2Au2Bi", "space_group": "P4/mbm", "property": "relaxed structure and formation energy", "method": {"name": "r²SCAN", "program": "dft", "known_error": "On compounds other than oxides and halides in our tests, it missed measured formation enthalpies by 0.06 eV per atom and volumes by 1.6% on average. Its competing phases and elements may have used any of our builds. Put on one zero, their energies agreed within 0.13 meV per atom in nine of ten, but about one magnetic run in fifty ended in another state."}, "notes": ["A learned potential took the relaxation's first steps, and DFT finished it. No distortion of lower symmetry was looked for, except any that an order of spins or orbitals brings, so the crystal may be unstable against one.", "The values with spin–orbit coupling rest on a further run, with no atom moved. All the others leave it out. In our tests on four compounds of Pb, formation energies lay 0.12 eV per atom below measured enthalpies on average without the coupling, and 0.03 below with it.", "The hull is built from a list of measured and predicted phases of these elements, in the same method. Most of those were relaxed by a learned potential and then loosely by DFT, which in a few left the potential's cell as it was.", "In our tests the cohesive energies of 22 transition metals missed by 0.4 eV per atom on average, and a compound carries its elements' errors in proportion.", "Without spin–orbit coupling, which lowers free atoms of Tl, Pb, Bi and Po, the cohesive energy is too high.", "The states at the Fermi level are averaged over about 0.1 eV.", "The formation energy is relative to fcc Cu, fcc Au and rhombohedral Bi.", "Our list of phases has no other structure of this formula, so none was compared."], "structure": {"cell": {"a": 7.453, "c": 3.136}, "sites": [["Cu", "4g", 0.1247, 0.6247, 0], ["Au", "4h", 0.336, 0.836, 0.5], ["Bi", "2a", 0, 0, 0]], "relaxed_in": "r²SCAN", "before_relaxation": {"source": "a calculated one from the Alexandria database", "space_group": "P4/mbm", "cell": {"a": 7.566, "c": 3.142}, "sites": [["Cu", "4g", 0.1227, 0.6227, 0], ["Au", "4h", 0.3325, 0.8325, 0.5], ["Bi", "2a", 0, 0, 0]]}}, "values": {"formation_energy_eV_per_atom": 0.082, "energy_above_hull_meV_per_atom": 126, "cohesive_energy_eV_per_atom": 3.3, "band_gap_eV": 0.0, "states_at_fermi_level_per_eV_per_atom": 0.27, "unenhanced_sommerfeld_coefficient_mJ_per_K2_per_mol_of_atoms": 0.64, "density_g_per_cm3": 13.92, "volume_Å3_per_atom": 17.42, "magnetic_order": "none", "formation_energy_with_spin_orbit_eV_per_atom": 0.107, "band_gap_with_spin_orbit_eV": 0.0, "states_at_fermi_level_with_spin_orbit_per_eV_per_atom": 0.26, "dimensions_of_bonding": 3, "is_polar": false, "nearest_neighbours_Å": {"Cu–Cu": 2.63, "Cu–Au": 2.68, "Cu–Bi": 2.95}, "neighbours": {"Cu": "3 Cu (1 at 2.63 and 2 at 3.14 Å), 6 Au (4 at 2.68 and 2 at 2.72 Å) and 2 Bi at 2.95 Å", "Au": "6 Cu (4 at 2.68 and 2 at 2.72 Å), 2 Au at 3.14 Å and 4 Bi at 3.20 Å", "Bi": "4 Cu at 2.95 Å, 2 Bi at 3.14 Å and 8 Au at 3.20 Å"}, "lowest_mixture_of_other_formulas": [{"formula": "CuAu", "space_group": "P4/mmm", "share_of_atoms": 0.8, "formation_energy_eV_per_atom": -0.055, "structure_is_from": "the Materials Project"}, {"formula": "Bi", "share_of_atoms": 0.2}], "energy_above_that_mixture_meV_per_atom": 126}, "notes_on_the_results": {"notes": ["No lower state came from starting with parallel spins."]}, "run_times": {"relaxation_and_ground_state": ["The learned potential PET-MAD, first guess at the structure, which DFT may not use (10 atoms): 16 s on 4 vCPUs (AMD EPYC).", "r²SCAN single point, 5 runs (10 atoms): from 14 s (192 k-points, light settings) to 27 s (500 k-points) on 4 vCPUs (Intel Xeon), summing to 98 s.", "r²SCAN relaxation (10 atoms, 216 k-points, 6 steps): 31 s on 4 vCPUs (Intel Xeon).", "r²SCAN relaxation (10 atoms, 500 k-points, 4 steps): 15 s on 16 vCPUs (Intel Xeon).", "r²SCAN single point with band energies (10 atoms, 252 k-points, bands at 148 k-points): 6 s on 16 vCPUs (AMD EPYC).", "r²SCAN single point with density of states (10 atoms, 108 k-points, 864-point k-mesh for the density of states): 37 s on 4 vCPUs (Intel Xeon).", "r²SCAN+SOC single point with density of states (10 atoms, 108 k-points, 864-point k-mesh for the density of states): 13 s on 16 vCPUs (AMD EPYC).", "Together these used 21 vCPU-minutes."]}}